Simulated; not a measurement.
{"formula": "BaNi3Cu2", "space_group": "P6/mmm", "property": "Bader charges", "method": {"name": "r²SCAN, with Bader's analysis of the density", "program": "our DFT code", "known_error": "In our tests on over 100 crystals, our DFT code's and VASP's mean charges of an element differed by 0.01 e in the median, and by about 0.3 e at most, in perchlorates, where our DFT code's match a calculation with all the electrons."}, "notes": ["A Bader charge is not an oxidation state: in a salt it's usually smaller, and in an alloy it also counts how the atoms share the space.", "Our own script averages the atoms' charges, and gives any maximum of the density on a bond between two like atoms of a non-metal or metalloid to those atoms.", "Electrons between the atoms, as in an electride, count as an atom's unless the density has a maximum there."], "caution": "The crystal's structure or ground state is in some doubt; see the notes after the results.", "values": {"mean_charges_e": {"Ba": 1.14, "Ni": -0.26, "Cu": -0.18}, "mean_basin_volumes_Å3": {"Ba": 21.9, "Ni": 14.5, "Cu": 13.3}}, "structure": {"cell": {"a": 5.213, "c": 3.907}, "sites": [["Ba", "1a", 0, 0, 0], ["Ni", "3g", 0.5, 0, 0.5], ["Cu", "2c", "1/3", "2/3", 0]], "relaxed_in": "r²SCAN", "starting_structure": "a calculated one from the Alexandria database"}, "ground_state": {"method": "r²SCAN", "program": "our DFT code", "energy_above_hull_meV_per_atom": 93, "magnetic_order": "ferromagnetic", "kind_of_order_is_decided_in_this_method": false}, "notes_on_the_results": {"notes": ["The remaining notes are on the crystal's structure and ground state.", "The magnetic order is undecided, since the lowest states are too close to rank with confidence. DFT often gives a metal weak moments that the real one lacks, so this one's may not be real."]}, "run_times": {"this_property": ["Our DFT code, r²SCAN single point with Bader charges (6 atoms, 1,400 k-points, spin-polarised): 91 s on 4 vCPUs (AMD EPYC)."]}}